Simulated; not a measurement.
{"formula": "C12H24Br2FeN24O6", "space_group": "P-1", "property": "band gap", "method": {"name": "HSE06, without phonons or spin–orbit coupling, but for the values that name the coupling", "program": "dft", "known_error": "In our tests on eight compounds of Cr, Fe, Co or Ni without moments, HSE06's gap was always wider than the measured one, by 0.5 to 2.3 eV, about as much as it lay above plain r²SCAN's."}, "notes": ["If this gap lies between the filled and the empty d levels of Fe, HSE06 may overstate it, since in pyrite it sets such levels over 1 eV farther apart than GW does (Zhang and Jiang, 2021, Front. Chem. 9, 747972).", "Coordinates of k are in the reciprocal axes of the conventional cell."], "structure": {"cell": {"a": 7.188, "b": 8.122, "c": 12.306, "alpha": 77.65, "beta": 75.57, "gamma": 88.95}, "sites": [["Fe", "1a", 0, 0, 0], ["C", "2i", 0.0678, 0.9676, 0.6705], ["C", "2i", 0.1343, 0.1638, 0.7538], ["C", "2i", 0.2656, 0.2662, 0.01], ["C", "2i", 0.4689, 0.7864, 0.1089], ["C", "2i", 0.4751, 0.1516, 0.2816], ["C", "2i", 0.4868, 0.6215, 0.655], ["O", "2i", -0.0025, 0.5104, 0.1349], ["O", "2i", 0.0794, 0.4425, 0.3411], ["O", "2i", 0.1481, 0.7951, 0.9971], ["N", "2i", 0.0063, 0.0833, 0.2199], ["N", "2i", 0.0379, 0.0397, 0.8333], ["N", "2i", 0.1589, 0.1228, 0.6501], ["N", "2i", 0.2365, 0.1309, 0.9732], ["N", "2i", 0.2717, 0.2199, 0.5514], ["N", "2i", 0.2959, 0.1409, 0.4729], ["N", "2i", 0.3785, 0.6029, 0.7591], ["N", "2i", 0.4013, 0.7471, 0.7989], ["N", "2i", 0.4174, 0.2247, 0.3743], ["N", "2i", 0.4052, 0.0971, 0.8978], ["N", "2i", 0.4493, 0.54, 0.034], ["N", "2i", 0.4516, 0.322, 0.9598], ["H", "2i", 0.0307, 0.6034, 0.5951], ["H", "2i", 0.0405, 0.4864, 0.2067], ["H", "2i", 0.0645, 0.9009, 0.6039], ["H", "2i", 0.0866, 0.6849, 0.0428], ["H", "2i", 0.1405, 0.5188, 0.8378], ["H", "2i", 0.1329, 0.5332, 0.3668], ["H", "2i", 0.1904, 0.2791, 0.7652], ["H", "2i", 0.1624, 0.3278, 0.0668], ["H", "2i", 0.2356, 0.7806, 0.924], ["H", "2i", 0.3223, 0.7733, 0.1598], ["H", "2i", 0.4245, 0.0274, 0.2811], ["H", "2i", 0.5064, 0.5313, 0.6006], ["Br", "2i", 0.2617, 0.7338, 0.4312]], "relaxed_in": "r²SCAN+rVV10", "starting_structure": "a measured one from the Crystallography Open Database"}, "values": {"band_gap_eV": 1.91, "gap_type": "direct", "valence_top_at": "zone-boundary point k = (0, 0.5, 0.5)", "conduction_bottom_at": "zone-boundary point k = (0, 0.5, 0.5)", "least_direct_gap_eV": 1.91, "band_gap_with_spin_orbit_eV": 1.9}, "ground_state": {"method": "r²SCAN+rVV10", "program": "dft", "energy_above_hull_meV_per_atom": 339, "band_gap_eV": 0.63, "magnetic_order": "none"}, "notes_on_the_results": {"notes": ["The gap with spin–orbit coupling is HSE06's, less the 0.01 eV that the coupling takes from the gap in r²SCAN on this structure.", "The remaining notes are on the crystal's structure and ground state.", "Its volume ends 6% smaller than in the measured structure from which it began. The calculation leaves out thermal and zero-point expansion."]}, "run_times": {"this_property": ["HSE06 single point with band energies (69 atoms, 18 k-points, bands at 6 k-points): 50 s on 32 vCPUs (AMD EPYC).", "r²SCAN single point, 2 runs (69 atoms): 10 s (18 k-points) and 43 s (72 k-points) on 16 vCPUs (AMD EPYC).", "r²SCAN single point with band energies, 2 runs (69 atoms, 36 k-points): 18 s (bands at 15 k-points) and 45 s (bands at 101 k-points) on 16 vCPUs (AMD EPYC).", "r²SCAN+SOC single point with band energies (69 atoms, 24 k-points, with a search for the band edges over many further k-points): 47 s on 16 vCPUs (AMD EPYC).", "Together these used 70 vCPU-minutes.", "Of these, the runs added for a study of the band edges with spin–orbit coupling (methods run: r²SCAN, r²SCAN+SOC) used 43 vCPU-minutes.", "A calculation may also rest on runs that weren't added for it."]}}